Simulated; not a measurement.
{"formula": "ScNiSi2", "space_group": "Immm", "property": "orbital make-up of the electronic states", "method": {"name": "r²SCAN, with Löwdin's projections of the states", "program": "our DFT code", "known_error": "In our tests on 61 crystals, our DFT code and VASP agreed within 0.05 eV on a centre and 1 point on a share nine times in ten, but another choice of orbitals often changes a share by 10 to 60% of itself, and typically moves a centre by 0.1 eV, or by 0.3 for an early metal's d and 0.7 for a metal's p."}, "notes": ["Our DFT code projects the states on free atoms' orbitals, made orthogonal by Löwdin's method, and our own script averages over energy, so counts and shares are approximate.", "A shell's centre is the mean energy of the middle 80% of its filled states, over all its element's atoms, and its marks are the means around their 10% and 90% points. Its count includes its share of the bonds, so a formally empty shell has one too.", "Energies are from the Fermi level, and states are counted down to −12 eV, or −17 for Sc 3d and Si 3p. A shell may have gaps between its marks, so its centre is a mean and needn't be a level. Weight in a distant band can pull a mark far out, and the centre too.", "Densities of states are of both spins, and are converged to about 5%, except beside narrow peaks and in dips. Those at the Fermi level are averaged over about 0.1 eV, so beside a steep edge they take in its tail.", "The rest of the states lies in shells that aren't named, such as most elements' outer s, or in no orbital, as between the atoms. Most metals' empty p shells aren't projected on, so their neighbours' counts and shares take in part of that weight.", "The d shell of Sc is wide enough to take in part of the neighbours' states, so its weight in the filled states and at the Fermi level can be too high."], "values": {"filled_shells": {"Sc 3d": {"electrons_per_atom": 2.0, "centre_eV": -2.52, "lower_mark_eV": -7.3, "upper_mark_eV": -0.4}, "Ni 3d": {"electrons_per_atom": 8.9, "centre_eV": -3.02, "lower_mark_eV": -4.5, "upper_mark_eV": -1.7}, "Si 3p": {"electrons_per_atom": 3.0, "centre_eV": -4.0, "lower_mark_eV": -8.1, "upper_mark_eV": -1.2}}, "states_at_the_fermi_level_per_eV_per_atom": 0.36, "mean_states_per_eV_per_atom_in_ranges_from_the_fermi_level": {"−1.5 to 0 eV": 0.42, "−0.3 to 0 eV": 0.31, "0 to 0.3 eV": 0.32, "0 to 1.5 eV": 0.37}, "shares_at_the_fermi_level_percent": {"Sc 3d": 43, "Si 3p": 26, "Ni 3d": 18, "the rest": 13}, "states_at_the_fermi_level_per_eV_per_atom_of_its_element": {"Sc 3d": 0.61, "Ni 3d": 0.26, "Si 3p": 0.19}}, "structure": {"cell": {"a": 3.903, "b": 8.039, "c": 14.989}, "sites": [["Sc", "4g", 0, 0.2378, 0], ["Sc", "4i", 0, 0, 0.203], ["Ni", "8l", 0, 0.251, 0.3523], ["Si", "4i", 0, 0, 0.42], ["Si", "4j", 0.5, 0, 0.0759], ["Si", "8l", 0, 0.3428, 0.1991]], "relaxed_in": "r²SCAN", "starting_structure": "a calculated one from the Alexandria database"}, "ground_state": {"method": "r²SCAN", "program": "our DFT code", "energy_above_hull_meV_per_atom": 24, "magnetic_order": "none"}, "notes_on_the_results": {"notes": ["Within 1.5 eV of the Fermi level the density of states, per eV and atom and averaged over about 0.1 eV, is highest (0.72) at −1.40 eV. Within 1.5 eV of the Fermi level it is lowest (0.27) at +0.70 eV.", "The remaining notes are on the crystal's structure and ground state.", "The crystal lies 24 meV per atom above another structure of this formula, one built by analogy with a form of LuNiSi₂, in space group Cmcm."]}, "run_times": {"this_property": ["Our DFT code, r²SCAN single point with density of states (16 atoms, 10×10×10 k-mesh, 17×17×17 k-mesh for the density of states): 80 s on 16 vCPUs (AMD EPYC)."]}}